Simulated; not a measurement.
{"formula": "K3Sr2RhO6", "space_group": "C2/m", "property": "electric field gradients and quadrupole couplings", "method": {"name": "r²SCAN", "program": "dft", "known_error": "In our tests on 74 crystals, none a known magnet or with a U, 83 quadrupole couplings lay typically 10% from the measured ones, but small ones can be far off, and in four salts with nearly degenerate d orbitals Fe's Mössbauer splittings were mostly 1.6 to 3 times too large."}, "notes": ["The gradients are for atoms at rest. Vzz is the tensor's principal value of largest size. A coupling is the size of eQVzz/h, for the isotope's tabulated quadrupole moment Q (Stone, IAEA, INDC(NDS)-0833, 2021). A site's number counts its element's sites in the structure's order.", "The gradients are those of the magnetic state, whose order, uneven filling of the orbitals or slight distortion can give a site a gradient or an asymmetry that the structure's symmetry forbids. Where it makes a site's atoms differ, the largest is given. An NQR line leaves out the hyperfine field of that order, which would split it.", "The remaining notes are on the crystal's structure and ground state.", "r²SCAN can choose the wrong magnetic order, or give one to a crystal that really has none."], "caution": "The crystal's structure or ground state is in some doubt; see the notes after the results.", "structure": {"cell": {"a": 6.034, "b": 10.476, "c": 6.404, "beta": 108.2}, "sites": [["K", "2a", 0, 0, 0], ["K", "4g", 0, 0.3361, 0], ["Sr", "4h", 0, 0.1684, 0.5], ["Rh", "2d", 0, 0.5, 0.5], ["O", "4i", 0.2943, 0, 0.6833], ["O", "8j", 0.205, 0.3598, 0.6929]], "relaxed_in": "r²SCAN", "starting_structure": "a calculated one from the Alexandria database"}, "values": {"sites": {"K1": {"Vzz_1e21_V_per_m2": -7.57, "asymmetry": 0.51, "Vzz_axis": "at 34° to its shortest bond (to O)", "isotope": "39K", "quadrupole_coupling_size_MHz": 11.0, "highest_NQR_line_MHz": 5.75}, "K2": {"Vzz_1e21_V_per_m2": -4.94, "asymmetry": 0.15, "Vzz_axis": "at 22° to its shortest bond (to O)", "isotope": "39K", "quadrupole_coupling_size_MHz": 7.2, "highest_NQR_line_MHz": 3.61}, "Sr": {"Vzz_1e21_V_per_m2": 9.58, "asymmetry": 0.06, "isotope": "87Sr", "quadrupole_coupling_size_MHz": 70.6, "highest_NQR_line_MHz": 11.8}, "Rh": {"Vzz_1e21_V_per_m2": 13.8, "asymmetry": 0.07}, "O1": {"Vzz_1e21_V_per_m2": 7.89, "asymmetry": 0.03, "isotope": "17O", "quadrupole_coupling_size_MHz": 4.88, "highest_NQR_line_MHz": 1.46}, "O2": {"Vzz_1e21_V_per_m2": 11.2, "asymmetry": 0.33, "isotope": "17O", "quadrupole_coupling_size_MHz": 6.96, "highest_NQR_line_MHz": 2.04}}}, "ground_state": {"method": "r²SCAN", "program": "dft", "energy_above_hull_meV_per_atom": 15, "magnetic_order": "antiferromagnetic"}, "notes_on_the_results": {"notes": ["The remaining notes are on the crystal's structure and ground state.", "Without a U, the gap in r²SCAN of a compound with moments on an open d shell can be several times too narrow.", "The ground state leaves out spin–orbit coupling, which is strong on Rh, and can change or remove the moments, and with them the order and any gap."]}, "run_times": {"this_property": ["r²SCAN single point with electric field gradients (24 atoms, 108 k-points, spin-polarised): 47 s on 16 vCPUs (Intel Xeon)."]}}